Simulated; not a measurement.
{"material": "P4/mmm CuAu(110) on R3m BaTiO₃(11-20)", "family": "metals on semiconductors and insulators", "design": {"substrate": "BaTiO3 R3m", "film": "CuAu", "fit": 1}, "method": "One abrupt interface between two stoichiometric slabs in vacuum, at 0 K, with the film strained to the substrate. Indices are on the axes of each space group's standard setting. Each crystal was relaxed beforehand in r²SCAN+rVV10 in VASP. The learned potential PET-MAD ranked its faces and endings, and with D3 chose the arrangement, and but for magnetic metals and some other magnets set the film's thinning and inner displacements and each slab's far face, which DFT holds as they are. r²SCAN+rVV10 in our DFT code (PAW, 480 eV, dipole correction) relaxed up to 6 Å on each side of the interface, and the same atoms of each slab alone, for up to three pairs of endings. The values are those of the pair with the highest work of separation less the cost of its two cuts, which is the potential's less what the bare slabs gain in DFT. Band edges are those of the unstrained bulk crystals in HSE06, plus any spin–orbit shift from r²SCAN in VASP, lined up by the atoms' potentials in each slab's middle, and followed to the interface along any field there.", "check_against_measurements": {"summary": "The barriers were compared with published measurements on 249 pairs, whatever face was measured and with a pair's two barriers related by its measured gap, and were 0.45 eV off for electrons and 0.53 for holes (root mean square), with the largest misses on wide gaps. Their differences between two substrates under one metal beat predicting none, though for electrons only narrowly without the gaps of over 5 eV, but those between two metals on one substrate didn't: they were 0.44 eV off against 0.38, though 70% of those measured at 0.2 eV or more had the right sign. The works were compared with those of 62 pairs, mostly from liquid drops on ceramics or glass and then raised by 28% (the median by which the solid metals' calculated surface energies exceed their liquids' measured surface tensions), and were 0.76 J/m² too high on average, most of all on nitrides, SiC and diamond, and their differences were worse than predicting none (1.04 against 0.54 J/m²). The dipole is unchecked. Where two metals' barriers were calculated to differ by 0.65 eV or more, the measured difference was typically a third of that, so a ranking of metals is the calculation's, and may not hold in real contacts. The 25 electron barriers that were calculated at 0.6 eV or less, with 1.5 eV or more for holes, were 0.5 eV too low on average. About a fifth of the library was added after this comparison: most of its magnets, ordered alloys and semimetals, every crystal of over 24 atoms, and those with Pr, Nd or a noble gas. Eleven electron barriers with those metals, seven of them Cr's, were then 0.77 eV off, or 0.43 without Cr on BN, which was 2.2 eV too low. Three more were stopped unfinished.", "properties": {"electron barrier": {"bar": "missed, with an error in a change of substrate of 0.63 eV, against a bar of 0.40 and 1.31 for predicting no change", "least_change_taken_as_resolved": "0.65 eV"}, "hole barrier": {"bar": "missed, with an error in a change of substrate of 0.80 eV, against a bar of 0.40 and 1.71 for predicting no change", "least_change_taken_as_resolved": "0.8 eV"}}, "failed": {"a barrier's change between two metals on one substrate": "an error of 0.44 eV, against a bar of 0.40 and 0.38 for predicting no change", "work of separation": "an error in a change of 1.04 J/m², against a bar of 0.45 and 0.54 for predicting no change"}}, "warnings": ["Nothing tests how far the two crystals would react in time, or whether this interface could be grown. Other faces, endings or oxygen contents can give very different values."], "caution": "Some of these results are doubtful; see the notes after them.", "substrate": {"formula": "BaTiO3", "space_group": "R3m", "face": "(11-20)", "cells_in_the_ending": 1, "outer_planes_before_relaxing": "O, BaTiO at 1.4 Å, O₂ at 2.8 Å (the cut goes through a plane of O₂, and leaves it partly filled, with O)", "on_the_relaxed_bare_face": "each element's outermost atom lies at a depth of 0.0 Å for O, 1.0 Å for Ba and 1.2 Å for Ti", "hse06_gap_eV": 3.67, "r2scan_rvv10_gap_without_spin_orbit_coupling_eV": 2.6, "spin_orbit_coupling_included": true, "bare_ionisation_energy_eV": 7.02, "bare_electron_affinity_eV": 3.35}, "film": {"formula": "CuAu", "space_group": "P4/mmm", "face": "(110)", "cells_in_the_ending": 1, "outer_planes_before_relaxing": "CuAu, CuAu at 2.0 Å", "on_the_relaxed_bare_face": "each element's outermost atom lies at a depth of 0.0 Å for Au and 0.1 Å for Cu", "note": "The lattice lengths are the unstrained crystal's, and the bare levels the strained film's.", "bare_work_function_eV": 5.1}, "fit": "5 cells of CuAu(110) on 3 of BaTiO₃(11-20), with [1-10] along [1-10-1], in 68.0 Å² and 165 atoms; the film is strained by −0.8% and −2.4% in the plane and +1.9% along its normal", "values": {"electron_barrier_eV": 0.32, "hole_barrier_eV": 3.34, "work_of_separation_J_per_m2": 0.98, "shortest_distance_across_A": 1.93, "interface_dipole_eV": 1.43}, "standard_errors": {"electron_barrier_eV": 0.2, "hole_barrier_eV": 0.2, "interface_dipole_eV": 0.2}, "definitions": {"electron_barrier_eV": "The substrate's conduction edge less the Fermi level.", "hole_barrier_eV": "The Fermi level less the substrate's valence edge.", "work_of_separation_J_per_m2": "The energy to part the interface into two relaxed slabs, with the film still strained.", "shortest_distance_across_A": "The shortest distance between an atom of the substrate and one of the film.", "interface_dipole_eV": "How far joining raises the film's levels against the substrate's, from where a common vacuum level puts them.", "standard_errors": "Rough allowances for tied endings, a field in a slab, charge in r²SCAN's bands or a semimetal's gap on the k-mesh. They aren't statistical, and leave out the method's own error."}, "search": ["the learned potential PET-MAD, with D3's dispersion, relaxed 32 placings, and has a work of separation of 1.09 J/m² for this one", "BaTiO₃ ends, before relaxing and in one cell of its face, in O, BaTiO at 1.4 Å, O₂ at 2.8 Å (the cut goes through a plane of O₂, and leaves it partly filled, with O)", "CuAu ends, before relaxing and in one cell of its face, in CuAu, CuAu at 2.0 Å", "CuAu's (110) is (100) on the fcc-like axes that are often used for it"], "other_endings": [], "bonding": "shortest distance across 1.93 Å (Cu–O, the film's atom first); contacts within 1.17 times their covalent radii and 0.7 Å of both atoms' shortest: Cu–O 4.4 per nm² at 1.93–2.01 Å, Au–Ba 5.9 per nm² at 3.20–3.75 Å, Cu–Ba 1.5 per nm² at 3.76 Å", "structure": {"cell_A": [[4.002, 0.0, 0.0], [0.046, 16.993, 0.0], [0.0, 0.0, 44.8]], "symbols": "O Ba Ti O O O Ba Ti O O O Ba Ti O O O Ba Ti O O O Ba Ti O O O Ba Ti O O O Ba Ti O O O Ba Ti O O O Ba Ti O O O Ba Ti O O O Ba Ti O O O Ba Ti O O O Ba Ti O O O Ba Ti O O O Ba Ti O O O Ba Ti O O O Ba Ti O O O Ba Ti O O O Ba Ti O O O Ba Ti O O O Ba Ti O O Cu Au Cu Au Cu Au Cu Au Cu Au Cu Au Cu Au Cu Au Cu Au Cu Au Cu Au Cu Au Cu Au Cu Au Cu Au Cu Au Cu Au Cu Au Cu Au Cu Au Cu Au Cu Au Cu Au Cu Au Cu Au Cu Au Cu Au Cu Au Cu Au Cu Au", "substrate_atoms": 105, "positions_from_the_learned_potential_A": [[1.98, 4.23, 6.52], [4.0, 5.64, 7.55], [2.0, 3.03, 7.78], [3.96, 2.67, 7.7], [1.97, 4.16, 9.19], [1.96, 1.24, 9.04], [4.01, 2.82, 10.55], [2.06, 0.08, 10.49], [3.94, 5.61, 10.5], [1.96, 1.34, 11.92], [1.97, 4.17, 11.95], [4.01, 5.66, 13.35], [2.05, 2.89, 13.35], [3.94, 2.77, 13.35], [1.97, 4.17, 14.74], [1.96, 1.34, 14.78], [4.01, 2.83, 16.17], [2.04, 0.05, 16.17], [3.95, 5.6, 16.17], [1.96, 1.34, 17.57], [1.97, 4.17, 17.6], [4.01, 5.66, 19.0], [2.05, 2.89, 19.0], [3.94, 2.77, 19.0], [1.97, 4.16, 20.41], [1.96, 1.33, 20.47], [0.01, 2.8, 21.77], [2.05, 0.03, 21.81], [3.93, 5.58, 21.87], [1.94, 1.2, 23.3], [1.96, 4.15, 23.22], [4.01, 5.55, 24.82], [2.05, 2.86, 24.48], [3.93, 2.62, 24.52], [1.93, 3.84, 25.97], [1.99, 9.9, 6.52], [4.01, 11.31, 7.55], [2.02, 8.7, 7.78], [3.98, 8.33, 7.7], [1.99, 9.82, 9.19], [1.97, 6.91, 9.04], [4.02, 8.49, 10.55], [2.07, 5.74, 10.49], [3.96, 11.28, 10.5], [1.98, 7.0, 11.92], [1.98, 9.83, 11.95], [4.03, 11.33, 13.35], [2.06, 8.55, 13.35], [3.96, 8.44, 13.35], [1.98, 9.83, 14.74], [1.98, 7.0, 14.78], [4.02, 8.49, 16.17], [2.05, 5.72, 16.17], [3.96, 11.27, 16.17], [1.98, 7.0, 17.57], [1.98, 9.83, 17.6], [4.03, 11.33, 19.0], [2.06, 8.55, 19.0], [3.96, 8.44, 19.0], [1.98, 9.83, 20.4], [1.98, 7.0, 20.5], [0.03, 8.46, 21.8], [2.07, 5.71, 21.86], [3.95, 11.25, 21.88], [1.96, 6.87, 23.36], [1.99, 9.78, 23.21], [4.02, 11.26, 24.79], [2.06, 8.57, 24.55], [3.95, 8.29, 24.62], [1.97, 9.77, 25.89], [2.01, 15.56, 6.52], [4.03, 16.97, 7.55], [2.04, 14.36, 7.78], [3.99, 14.0, 7.7], [2.0, 15.49, 9.19], [1.99, 12.57, 9.04], [4.04, 14.15, 10.55], [2.09, 11.41, 10.49], [3.97, 16.94, 10.5], [1.99, 12.67, 11.92], [2.0, 15.5, 11.95], [4.04, 16.99, 13.35], [2.08, 14.22, 13.35], [3.97, 14.1, 13.35], [2.0, 15.5, 14.74], [1.99, 12.67, 14.78], [4.04, 14.16, 16.17], [2.07, 11.38, 16.17], [3.98, 16.93, 16.17], [1.99, 12.67, 17.57], [2.0, 15.5, 17.6], [4.04, 16.99, 19.0], [2.08, 14.22, 19.0], [3.97, 14.1, 19.0], [2.0, 15.49, 20.4], [2.0, 12.67, 20.5], [4.04, 14.12, 21.81], [2.09, 11.38, 21.86], [3.96, 16.9, 21.85], [1.98, 12.57, 23.35], [2.0, 15.43, 23.2], [4.03, 16.93, 24.73], [2.07, 14.29, 24.6], [3.97, 14.0, 24.67], [2.0, 15.57, 25.88], [3.98, 6.27, 38.18], [1.98, 7.97, 38.28], [1.98, 6.27, 36.2], [3.99, 7.97, 36.15], [3.98, 6.27, 34.09], [1.99, 7.97, 34.09], [1.98, 6.28, 32.0], [3.99, 7.97, 32.03], [3.98, 6.32, 29.99], [1.98, 8.04, 29.94], [1.98, 6.29, 27.97], [3.98, 7.86, 27.77], [3.99, 9.67, 38.18], [1.99, 11.37, 38.28], [1.99, 9.67, 36.2], [3.99, 11.37, 36.15], [3.99, 9.67, 34.09], [2.0, 11.37, 34.09], [1.99, 9.66, 32.06], [4.0, 11.37, 32.04], [3.99, 9.63, 29.88], [1.99, 11.29, 30.02], [1.99, 9.65, 27.81], [3.99, 11.44, 27.99], [4.0, 13.07, 38.18], [2.0, 14.77, 38.28], [2.0, 13.07, 36.2], [4.0, 14.77, 36.15], [4.0, 13.07, 34.09], [2.01, 14.77, 34.09], [2.0, 13.09, 32.0], [4.01, 14.81, 32.02], [4.0, 13.09, 30.02], [2.0, 14.82, 29.93], [2.0, 12.99, 27.96], [4.0, 14.56, 27.84], [4.01, 16.47, 38.18], [1.96, 1.17, 38.28], [2.01, 16.47, 36.2], [3.97, 1.17, 36.15], [4.01, 16.47, 34.09], [1.97, 1.18, 34.09], [2.01, 16.5, 31.98], [3.97, 1.15, 31.97], [4.01, 16.46, 29.79], [1.96, 1.17, 29.82], [2.0, 16.39, 27.7], [3.96, 1.2, 27.79], [3.97, 2.87, 38.18], [1.97, 4.57, 38.28], [1.97, 2.87, 36.2], [3.98, 4.57, 36.15], [3.98, 2.87, 34.09], [1.98, 4.57, 34.09], [1.97, 2.82, 32.01], [3.98, 4.56, 32.03], [3.97, 2.84, 29.92], [1.97, 4.52, 30.0], [1.96, 2.93, 27.72], [3.97, 4.68, 28.01]], "relaxed_positions_A": [[1.98, 4.23, 6.52], [4.0, 5.64, 7.55], [2.0, 3.03, 7.78], [3.96, 2.67, 7.7], [1.97, 4.16, 9.19], [1.96, 1.24, 9.04], [4.01, 2.82, 10.55], [2.06, 0.08, 10.49], [3.94, 5.61, 10.5], [1.96, 1.34, 11.92], [1.97, 4.17, 11.95], [4.01, 5.66, 13.35], [2.05, 2.89, 13.35], [3.94, 2.77, 13.35], [1.97, 4.17, 14.74], [1.96, 1.34, 14.78], [4.01, 2.83, 16.17], [2.04, 0.05, 16.17], [3.95, 5.6, 16.17], [1.96, 1.34, 17.57], [1.97, 4.17, 17.6], [4.01, 5.66, 19.0], [2.05, 2.89, 19.0], [3.94, 2.77, 19.0], [1.97, 4.16, 20.38], [1.96, 1.33, 20.45], [0.01, 2.8, 21.78], [2.06, 0.03, 21.82], [3.94, 5.59, 21.84], [1.95, 1.21, 23.29], [1.97, 4.15, 23.19], [4.01, 5.56, 24.82], [2.04, 2.89, 24.49], [3.94, 2.65, 24.5], [1.95, 3.94, 25.92], [1.99, 9.9, 6.52], [4.01, 11.31, 7.55], [2.02, 8.7, 7.78], [3.98, 8.33, 7.7], [1.99, 9.82, 9.19], [1.97, 6.91, 9.04], [4.02, 8.49, 10.55], [2.07, 5.74, 10.49], [3.96, 11.28, 10.5], [1.98, 7.0, 11.92], [1.98, 9.83, 11.95], [4.03, 11.33, 13.35], [2.06, 8.55, 13.35], [3.96, 8.44, 13.35], [1.98, 9.83, 14.74], [1.98, 7.0, 14.78], [4.02, 8.49, 16.17], [2.05, 5.72, 16.17], [3.96, 11.27, 16.17], [1.98, 7.0, 17.57], [1.98, 9.83, 17.6], [4.03, 11.33, 19.0], [2.06, 8.55, 19.0], [3.96, 8.44, 19.0], [1.98, 9.83, 20.38], [1.98, 7.01, 20.47], [0.02, 8.47, 21.81], [2.07, 5.72, 21.86], [3.96, 11.26, 21.85], [1.96, 6.88, 23.34], [1.99, 9.79, 23.18], [4.02, 11.28, 24.8], [2.06, 8.6, 24.56], [3.95, 8.32, 24.59], [1.98, 9.8, 25.87], [2.01, 15.56, 6.52], [4.03, 16.97, 7.55], [2.04, 14.36, 7.78], [3.99, 14.0, 7.7], [2.0, 15.49, 9.19], [1.99, 12.57, 9.04], [4.04, 14.15, 10.55], [2.09, 11.41, 10.49], [3.97, 16.94, 10.5], [1.99, 12.67, 11.92], [2.0, 15.5, 11.95], [4.04, 16.99, 13.35], [2.08, 14.22, 13.35], [3.97, 14.1, 13.35], [2.0, 15.5, 14.74], [1.99, 12.67, 14.78], [4.04, 14.16, 16.17], [2.07, 11.38, 16.17], [3.98, 16.93, 16.17], [1.99, 12.67, 17.57], [2.0, 15.5, 17.6], [4.04, 16.99, 19.0], [2.08, 14.22, 19.0], [3.97, 14.1, 19.0], [2.0, 15.49, 20.38], [1.99, 12.67, 20.47], [4.04, 14.12, 21.82], [2.09, 11.39, 21.87], [3.97, 16.91, 21.82], [1.98, 12.57, 23.33], [2.0, 15.45, 23.18], [4.03, 16.96, 24.74], [2.07, 14.32, 24.6], [3.97, 14.03, 24.62], [2.0, 15.6, 25.86], [3.97, 6.27, 38.2], [1.97, 7.97, 38.3], [1.97, 6.27, 36.22], [3.98, 7.97, 36.17], [3.97, 6.27, 34.11], [1.98, 7.97, 34.11], [1.98, 6.28, 32.0], [3.98, 8.0, 32.04], [3.98, 6.31, 30.05], [1.98, 8.04, 29.94], [1.97, 6.26, 27.95], [3.98, 7.81, 27.82], [3.98, 9.67, 38.2], [1.98, 11.36, 38.3], [1.98, 9.67, 36.22], [3.98, 11.37, 36.17], [3.98, 9.67, 34.11], [1.99, 11.37, 34.11], [1.98, 9.66, 32.08], [3.99, 11.34, 32.05], [3.98, 9.64, 29.85], [1.99, 11.3, 30.0], [1.98, 9.66, 27.8], [3.99, 11.49, 27.99], [3.99, 13.06, 38.2], [1.99, 14.76, 38.3], [1.99, 13.06, 36.22], [3.99, 14.77, 36.17], [3.99, 13.07, 34.11], [2.0, 14.77, 34.11], [1.99, 13.08, 32.0], [4.0, 14.82, 32.05], [3.99, 13.08, 30.09], [2.0, 14.82, 29.95], [1.99, 13.02, 27.88], [4.0, 14.58, 27.92], [4.0, 16.46, 38.2], [1.95, 1.17, 38.3], [2.0, 16.46, 36.22], [3.96, 1.17, 36.17], [4.0, 16.47, 34.11], [1.96, 1.17, 34.11], [2.0, 16.5, 32.0], [3.96, 1.15, 31.99], [4.0, 16.48, 29.82], [1.96, 1.17, 29.81], [2.0, 16.39, 27.71], [3.96, 1.22, 27.79], [3.96, 2.87, 38.2], [1.96, 4.57, 38.3], [1.96, 2.87, 36.22], [3.97, 4.57, 36.17], [3.97, 2.87, 34.11], [1.97, 4.57, 34.11], [1.96, 2.82, 32.02], [3.97, 4.54, 32.06], [3.96, 2.84, 29.95], [1.97, 4.51, 30.01], [1.96, 2.95, 27.66], [3.97, 4.67, 28.05]], "largest_force_eV_per_A": 0.015}, "notes_on_the_results": {"known_limit": "Against measurements of liquid metals on crystals with a gap, this method's works of separation did worse than predicting no change. They are those of ideal, clean faces, and can be many times the measured ones, above all on diamond, SiC and nitrides. ", "warnings": ["BaTiO₃'s bare levels, and so the dipole, are those of its partly filled plane, and may be far from a real surface's. So may the line-up, where the crystals hardly bond.", "The Fermi level has reached r²SCAN's own conduction band, whose carriers hold it back, so the barriers are less sure. The edges are read just behind the relaxed atoms.", "The calculated cell of CuAu differs in shape from its measured one by over 5%, so the fit and the strains may not be the real crystal's."]}, "run_times": ["structure search with the learned potential PET-MAD and D3 (165 atoms): 324 s on 16 vCPUs (Intel Xeon).", "r²SCAN+rVV10 potentials and edges of a bulk crystal in our DFT code (5 atoms): 8 s on 16 vCPUs (Intel Xeon).", "HSE06 band edges of a bulk crystal in our DFT code (5 atoms): 6 s on 16 vCPUs (AMD EPYC).", "r²SCAN+rVV10 relaxation of a slab in our DFT code, 3 runs (60 to 165 atoms): 108 to 883 s each on 16 vCPUs (AMD EPYC, Intel Xeon).", "r²SCAN+rVV10 single point of a slab in our DFT code, 3 runs (60 to 165 atoms): 112 to 438 s each on 16 vCPUs (AMD EPYC)."]}